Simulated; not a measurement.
{"formula": "Sr10Mg5W3Mo2O30", "space_group": "I4/m", "property": "spin–orbit splittings at the band edges", "method": {"name": "r²SCAN with spin–orbit coupling", "program": "dft", "known_error": "In our tests on 11 semiconductors with no atom heavier than tellurium, r²SCAN's split-off energies were typically 5% under the measured ones (in Carrier and Wei, arXiv:cond-mat/0403409), while its gaps are usually too narrow, and its spin splittings have had only one test against measurement (Sakano et al., arXiv:1205.3005)."}, "notes": ["The bands, and so the gap, were made self-consistent with spin–orbit coupling, with no atom moved.", "The crystal has an inversion, which with time reversal keeps every level twofold, so no band's spins are split.", "Coordinates of k are in the reciprocal axes of the conventional cell.", "The remaining notes are on the crystal's structure and ground state.", "The gap in r²SCAN is typically 20 to 30% too narrow, by our tests."], "values": {"r²SCAN_gap_without_the_coupling_eV": 2.68, "r²SCAN_gap_with_the_coupling_eV": 2.67, "valence_top_at": "near k = (0.17, 0.17, 0)", "conduction_bottom_at": "zone-boundary point k = (0, 0, 1)", "valence_spin_splitting_meV": 0, "valence_spin_splitting_coefficient_α_eV_Å": 0, "conduction_spin_splitting_meV": 0, "conduction_spin_splitting_coefficient_α_eV_Å": 0}, "structure": {"cell": {"a": 5.566, "c": 39.827}, "sites": [["Sr", "4d", 0, 0.5, 0.25], ["Sr", "8g", 0, 0.5, 0.0501], ["Sr", "8g", 0, 0.5, 0.1504], ["Mg", "2a", 0, 0, 0], ["Mg", "4e", 0, 0, 0.2001], ["Mg", "4e", 0, 0, 0.3999], ["W", "2b", 0, 0, 0.5], ["W", "4e", 0, 0, 0.1001], ["Mo", "4e", 0, 0, 0.2999], ["O", "4e", 0, 0, 0.0519], ["O", "4e", 0, 0, 0.1484], ["O", "4e", 0, 0, 0.2518], ["O", "4e", 0, 0, 0.348], ["O", "4e", 0, 0, 0.4518], ["O", "8h", 0.2235, 0.2947, 0], ["O", "16i", 0.2049, 0.7232, 0.1001], ["O", "16i", 0.2061, 0.7247, 0.2999]], "relaxed_in": "r²SCAN", "starting_structure": "a calculated one from the Materials Project"}, "ground_state": {"method": "r²SCAN", "program": "dft", "energy_above_hull_meV_per_atom": 0, "magnetic_order": "none"}, "notes_on_the_results": {"notes": ["Without the coupling, neither edge is a threefold level that lies clear of the other bands, so no split-off energy is given.", "The remaining notes are on the crystal's structure and ground state.", "The crystal's relaxation began in space group P-1 with 50 atoms in the primitive cell, and ended within 0.03 Å of the higher symmetry of space group I4/m."]}, "run_times": {"this_property": ["r²SCAN+SOC single point with band energies (50 atoms, 16 k-points, with a search for the band edges over many further k-points): 54 s on 16 vCPUs (AMD EPYC)."]}}